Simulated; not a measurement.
{"formula": "LaRu2SnP", "space_group": "P4/nmm", "property": "Mössbauer parameters", "of": {"nucleus": "119Sn"}, "method": {"name": "r²SCAN", "program": "dft", "known_error": "In our tests its isomer shifts missed 27 measured ones by 0.12 mm/s on average, and its splittings were typically a quarter off, and too large for tin(II)."}, "notes": ["The parameters are for atoms at rest. Velocities are for the γ ray of 23.87 keV. The splitting has the sign of eQVzz, for the excited level's tabulated quadrupole moment Q of −132 mb (Stone, IAEA, INDC(NDS)-0833, 2021).", "The isomer shift is against CaSnO₃ or SnO₂, from the density at the nucleus by a straight line that is fitted to the measured shifts of 27 sites. How well it ranks similar crystals hasn't been tested.", "Spin–orbit coupling is left out, which can move the gradients at and beside Sn. In our tests it moved some heavy elements' by next to nothing, and Bi's in Bi₂Se₃ by over half."], "structure": {"origin_choice": 2, "cell": {"a": 4.253, "c": 10.386}, "sites": [["La", "2c", 0.25, 0.25, 0.2356], ["Ru", "2a", 0.75, 0.25, 0], ["Ru", "2c", 0.25, 0.25, 0.664], ["Sn", "2b", 0.75, 0.25, 0.5], ["P", "2c", 0.25, 0.25, 0.8889]], "relaxed_in": "r²SCAN", "starting_structure": "a calculated one from the Open Quantum Materials Database"}, "values": {"sites": {"Sn": {"isomer_shift_mm_per_s": 1.64, "quadrupole_splitting_mm_per_s": 1.02, "Vzz_1e21_V_per_m2": -12.3, "asymmetry": 0, "Vzz_axis": "along c"}}}, "ground_state": {"method": "r²SCAN", "program": "dft", "energy_above_hull_meV_per_atom": 56, "magnetic_order": "none"}, "notes_on_the_results": {"notes": ["By Löwdin's projections, Sn's valence shell holds 1.27 s and 2.68 p electrons, of which the p orbital along the axis of Vzz holds 0.99 electrons, and the two across it 0.85 each on average. These counts move charge from anions to cations, so they compare only between sites with like neighbours, and to about 0.03 electron. In our tests an imbalance of under 0.2 electron followed the gradient poorly. In a few test crystals an s electron was worth about +3.6 mm/s of shift, and a p electron −0.4."]}, "run_times": {"this_property": ["r²SCAN single point with electric field gradients (10 atoms, 2,250 k-points): 19 s on 16 vCPUs (AMD EPYC).", "r²SCAN single point with electric field gradients (10 atoms, 968 k-points): 28 s on 4 vCPUs (AMD EPYC).", "r²SCAN single point (10 atoms, 486 k-points): 28 s on 4 vCPUs (AMD EPYC).", "Together these used 8.8 vCPU-minutes."]}}